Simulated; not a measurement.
{"formula": "YAl3C3", "space_group": "P6_3/mmc", "property": "Bader charges", "method": {"name": "r²SCAN, with Bader's analysis of the density", "program": "our DFT code", "known_error": "In our tests on over 100 crystals, our DFT code's and VASP's mean charges of an element differed by 0.01 e in the median, and by about 0.3 e at most, in perchlorates, where our DFT code's match a calculation with all the electrons."}, "notes": ["Sites are numbered by element in the order of the structure's list, and are given only where an element's atoms differ by 0.05 e or more.", "A Bader charge is not an oxidation state: in a salt it's usually smaller, and in an alloy it also counts how the atoms share the space.", "Our own script averages the atoms' charges, and gives any maximum of the density on a bond between two like atoms of a non-metal or metalloid to those atoms.", "The remaining notes are on the crystal's structure and ground state.", "In an intermetallic compound, boride, carbide or silicide of a transition metal, the gap in r²SCAN can be too wide as well as too narrow."], "structure": {"cell": {"a": 3.421, "c": 17.275}, "sites": [["Y", "2a", 0, 0, 0], ["Al", "2c", "1/3", "2/3", 0.25], ["Al", "4f", "1/3", "2/3", 0.6342], ["C", "2d", "1/3", "2/3", 0.75], ["C", "4f", "1/3", "2/3", 0.0935]], "relaxed_in": "r²SCAN", "starting_structure": "a calculated one from the Materials Project"}, "values": {"mean_charges_e": {"Y": 1.83, "Al": 2.34, "C": -2.95}, "charges_of_unlike_sites_e": {"C1": -3.23, "C2": -2.81}, "mean_basin_volumes_Å3": {"Y": 12.9, "Al": 4.5, "C": 20.3}}, "ground_state": {"method": "r²SCAN", "program": "our DFT code", "energy_above_hull_meV_per_atom": 0, "magnetic_order": "none"}, "run_times": {"this_property": ["Our DFT code, r²SCAN single point with Bader charges (14 atoms, 363 k-points): 17 s on 4 vCPUs (Intel Xeon)."]}}